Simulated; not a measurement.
{"formula": "Ti4N3", "space_group": "Cmmm", "property": "relaxed structure and formation energy", "method": {"name": "r²SCAN", "program": "dft", "known_error": "On compounds other than oxides and halides in our tests, it missed measured formation enthalpies by 0.06 eV per atom and volumes by 1.6% on average. Its competing phases and elements may have used any of our builds. Put on one zero, their energies agreed within 0.13 meV per atom in nine of ten, but about one magnetic run in fifty ended in another state."}, "notes": ["A learned potential took the relaxation's first steps, and DFT finished it. No distortion of lower symmetry was looked for, except any that an order of spins or orbitals brings, so the crystal may be unstable against one.", "The hull is built from a list of measured and predicted phases of these elements, in the same method. Most of those were relaxed by a learned potential and then loosely by DFT, which in a few left the potential's cell as it was.", "In our tests the cohesive energies of 22 transition metals missed by 0.4 eV per atom on average, and a compound carries its elements' errors in proportion.", "The states at the Fermi level are averaged over about 0.1 eV.", "A label such as Ti1 counts that element's sites, in the structure's order.", "The formation energy is relative to ω-Ti (lower in r²SCAN than its usual form) and N₂ molecules.", "Our list of phases has no other structure of this formula, so none was compared."], "values": {"formation_energy_eV_per_atom": -1.755, "energy_above_hull_meV_per_atom": 14, "cohesive_energy_eV_per_atom": 6.48, "band_gap_eV": 0.0, "states_at_fermi_level_per_eV_per_atom": 0.52, "unenhanced_sommerfeld_coefficient_mJ_per_K2_per_mol_of_atoms": 1.23, "density_g_per_cm3": 5.17, "volume_Å3_per_atom": 10.72, "magnetic_order": "none", "dimensions_of_bonding": 3, "is_polar": false, "nearest_neighbours_Å": {"Ti–N": 2.06}, "neighbours": {"Ti1": "4 N (2 at 2.07 and 2 at 2.10 Å) and 12 Ti at 2.85 to 3.11 Å", "Ti2": "5 N (1 at 2.06 and 4 at 2.11 Å) and 12 Ti at 2.92 to 3.04 Å", "N1": "6 Ti (2 at 2.06 and 4 at 2.07 Å)", "N2": "6 Ti (2 at 2.10 and 4 at 2.11 Å)"}, "lowest_mixture_of_other_formulas": [{"formula": "Ti6N5", "space_group": "C2/m", "share_of_atoms": 0.786, "formation_energy_eV_per_atom": -1.854, "structure_is_from": "Alexandria"}, {"formula": "Ti2N", "space_group": "P4_2/mnm", "share_of_atoms": 0.214, "formation_energy_eV_per_atom": -1.458, "structure_is_from": "the Materials Project"}], "energy_above_that_mixture_meV_per_atom": 14}, "structure": {"cell": {"a": 5.959, "b": 8.399, "c": 2.999}, "sites": [["Ti", "4g", 0.2607, 0, 0], ["Ti", "4j", 0, 0.2551, 0.5], ["N", "2c", 0.5, 0, 0.5], ["N", "4e", 0.25, 0.25, 0]], "relaxed_in": "r²SCAN", "before_relaxation": {"source": "a calculated one from the Alexandria database", "space_group": "Cmmm", "cell": {"a": 5.976, "b": 8.439, "c": 3.021}, "sites": [["Ti", "4g", 0.2617, 0, 0], ["Ti", "4j", 0, 0.255, 0.5], ["N", "2c", 0.5, 0, 0.5], ["N", "4e", 0.25, 0.25, 0]]}}, "notes_on_the_results": {"notes": ["Through its 4 N, Ti1 shares edges with 5 Ti, and corners with 10 Ti (Ti–N–Ti 92 to 180°). Through its 5 N, Ti2 shares edges with 8 Ti, and corners with 9 Ti (Ti–N–Ti 92 to 180°).", "The relaxed crystal is itself among the listed phases, one from Alexandria.", "No lower state came from starting with parallel spins."]}, "run_times": {"relaxation_and_ground_state": ["The learned potential PET-MAD, first guess at the structure, which DFT may not use (7 atoms): 11 s on 4 vCPUs (AMD EPYC).", "r²SCAN single point, 5 runs (7 atoms): from 6 s (432 k-points, light settings) to 10 s (432 k-points, spin-polarised, light settings) on 4 vCPUs (AMD EPYC), summing to 43 s.", "r²SCAN relaxation (7 atoms, 504 k-points, 6 steps): 13 s on 4 vCPUs (AMD EPYC).", "r²SCAN relaxation (7 atoms, 1,152 k-points, 4 steps): 9 s on 16 vCPUs (AMD EPYC).", "r²SCAN single point with band energies (7 atoms, 600 k-points, bands at 454 k-points): 7 s on 16 vCPUs (AMD EPYC).", "Together these used 8.7 vCPU-minutes."]}}